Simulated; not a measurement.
{"property": "core-level binding energies and their shifts (XPS)", "surface": "bare Mo(110)", "species": "HI (hydrogen iodide), adsorbed whole. Its I is bonded to 2 Mo of the surface.", "structure_from": "r²SCAN+rVV10 in our DFT code relaxed it, after a search with a learned potential. It's the lowest structure found in which the adsorbate stays whole, but the search also met a lower product of a reaction. In that functional it lies at -1.01 eV from the clean slab and the free adsorbate.", "series": ["Core levels after adsorption of the hydrogen halides on bare Mo(110), changing the halogen", "Core levels after adsorption of HI on the close-packed faces of bare metals, changing the metal", "Core levels after adsorption of HI on the metals, nitrides and oxides that meet in selective deposition, changing the surface"], "slab": "The slab was cut from the bulk crystal, with 4 atomic layers. The lowest 2 are held at the bulk's places. Here its cell has 64 Mo, I and H in all, on 1.12 nm², which makes 0.89 of the added species per nm².", "definition": "A binding energy is the energy that takes one electron out of that atom's core shell, with the other electrons relaxed and the nuclei held, as in the main line of an X-ray photoelectron spectrum (XPS). It counts from the Fermi level. For a shift from a gas, the clean face's work function is added. A shift is this line less the other, so that a positive one is a higher binding energy. Its initial-state part is the change in the depth of the shell's Kohn–Sham level without a hole, and its final-state part is the rest, which is negative where the hole is better screened. Satellites, multiplets and vibrations are left out.", "method": "Plane-wave PAW DFT in VASP 6.6.1, in r²SCAN, RPBE and PBEsol, all on that one structure, with a cutoff of 450 eV, real-space projectors, Gaussian smearing of 0.15 eV, a Γ-centred 3×3 mesh, and the Coulomb kernel cut off across the vacuum. The PAW files are Mo_sv, I and H. Each energy is the difference of two self-consistent total energies, with and without the hole (ΔSCF). The hole is spherical and has no spin, and the rest of the core is frozen. The runs have no spin. The electron goes to the Fermi level. Our own classical correction, for a charge and its mirror image with the calculated dipole, takes out the repulsion of the hole's periodic images. Charges are Bader's, from critic2, and count the hole's own. They're only a rough guide to a shift, since a hole makes its atom's basin swell, and the border between two atoms of one element moves easily. So a species' gain of Bader electrons overstates what the hole draws from the slab, most of all where its atom is bonded to the surface. A bond here is a distance within about 0.4 Å of the sum of two covalent radii.", "scale": "The calculation gives only differences, so each functional is made to match one measured line of each element, which no shift depends on: I 3d5/2 at 627.56 eV in HI gas (as given by Beach, 1985); Mo 3d5/2 at 227.9 eV from the Fermi level in molybdenum (as given by the X-Ray Data Booklet).", "known_errors": "Our lab check was on faces of metals, clean and with atoms or small molecules. r²SCAN missed 19 measured shifts of the substrate's own top atoms by 0.07 eV on average, or 20% of their mean size (RPBE by 0.06 eV and PBEsol by 0.06 eV), and by 0.1 at most, and had the right sign in 15 of the 15 of 0.2 eV or more. It missed 34 binding energies by 0.20 eV on average, or 0.05% (RPBE by 0.26 eV and PBEsol by 0.27 eV), and by 0.7 at most. In a change of those from one species or surface to another it missed by 0.29 eV, or 23% of the changes' mean size. That met our own marks. It had no case like this one, with such a species on this sort of substrate, so these values' errors may be larger. On the molecules by which we chose the PAW files, r²SCAN's shifts differed on average from those of all-electron PySCF, whose whole core relaxes, by 0.05 eV for I (1%; 3 molecules; 0.32 eV in the final-state part alone) and 0.17 eV for Mo (3%; 4 molecules; 0.04 eV in the final-state part alone). In tests on Al, Cu or Ru, a line moved by 0.02 eV on average and 0.07 at most with the holes twice as far apart, at the same coverage (6 holes, in PBEsol); by 0.01 eV on average and 0.02 at most with a finer k-mesh (6 holes, in PBEsol); by 0.04 eV on average and 0.14 at most with a cutoff of 600 eV and exact projectors (6 holes, in r²SCAN). At the top of a tall species the holes' distance moved one by 0.11 eV. No thicker slab of a metal was tested. No shift of a surface species from a free molecule was checked against measurements, and such a one also has the error of the face's vacuum level. The lines are for this coverage, and include the field of the species in the other cells. In three PBEsol tests outside metals, a quarter of the coverage moved a line by 0.14 to 0.37 eV, or 14 to 27% of the species' change to the vacuum level. A line also depends on its structure: bonds 0.02 Å shorter moved one molecule's Hf 4f by 0.22 eV.", "substrate": {"about": "Its own lines are of a hole in a supercell of 64 atoms of the bulk crystal, at the slab's calculated lattice. The scales' crystals have lattices of their own, so even a pure metal's line can differ a little from the one that sets its scale.", "binding_energy_eV": {"Mo 3d5/2": {"r²SCAN": 227.9, "RPBE": 227.9, "PBEsol": 227.9}}, "clean_face's_work_function_eV": {"r²SCAN": 4.63, "RPBE": 4.45, "PBEsol": 4.74}, "work_function_with_the_species_in_r²SCAN_eV": 4.16}, "lines": [{"line": "I 3d5/2", "atom": "I1", "which_is": "I in HI, bonded to H, and to 2 Mo of the surface", "atoms_like_it_with_itself": 1, "bond_lengths_ang": {"H": [1.71], "surface Mo": [2.8, 2.84]}, "height_over_the_clean_face's_outermost_heavy_atom_ang": 2.5, "binding_energy_eV": {"r²SCAN": 620.99, "RPBE": 620.95, "PBEsol": 620.94}, "shifts": [{"from": "free HI's I bonded to H", "eV": {"r²SCAN": -1.94, "RPBE": -2.17, "PBEsol": -1.88}, "initial-state_part_in_r²SCAN_eV": 1.96, "final-state_part_in_r²SCAN_eV": -3.9}], "in_r²SCAN": {"bader_charge_without_and_with_the_hole_e": [-0.01, 0.11], "species'_gain_of_bader_electrons_with_the_hole": 0.89, "correction_for_the_hole's_images_already_included_eV": 0.0}}, {"line": "Mo 3d5/2", "atom": "Mo2", "which_is": "surface Mo bonded to 10 Mo, and to I of the species", "atoms_like_it_with_itself": 2, "bond_lengths_ang": {"Mo": "2.68 to 3.16", "species I": [2.84]}, "height_over_the_clean_face's_outermost_heavy_atom_ang": 0.0, "binding_energy_eV": {"r²SCAN": 227.7, "RPBE": 227.69, "PBEsol": 227.69}, "shifts": [{"from": "the substrate's own line", "eV": {"r²SCAN": -0.19, "RPBE": -0.21, "PBEsol": -0.21}, "initial-state_part_in_r²SCAN_eV": -0.07, "final-state_part_in_r²SCAN_eV": -0.12}], "in_r²SCAN": {"bader_charge_without_and_with_the_hole_e": [0.03, -0.4], "correction_for_the_hole's_images_already_included_eV": 0.0}}], "agreement_of_the_functionals": {"shifts_whose_sign_they_agree_on": 2, "shifts_whose_sign_they_disagree_on": 0, "their_mean_span": "0.15 eV, or 14% of the shifts' mean size"}, "clean_face's_top_atoms'_binding_energies_in_r²SCAN_eV": ["Mo bonded to 10 Mo, 0.0 Å deep: 227.71", "Mo bonded to 14 Mo, 2.1 Å deep: 228.03"], "structure": {"about": "In Å, with z along the outward normal. The atoms with lines are numbered, and the rest of the species and the slab's nearest atoms follow.", "cell_ang": [[10.891, 0.0, 0.0], [-3.63, 10.268, 0.0], [0.0, 0.0, 20.0]], "atoms": ["I1 0.00 0.00 0.00", "Mo2 0.70 -1.27 -2.44", "H 1.45 0.47 0.76", "Mo 1.56 0.04 -4.61", "Mo 1.57 -3.81 -2.48", "Mo -0.25 -2.54 -4.62", "Mo 3.40 -1.24 -2.49", "Mo -0.28 1.35 -2.44", "Mo -2.10 -1.26 -2.52", "Mo 2.47 -2.53 -4.62", "Mo -1.15 0.04 -4.61", "Mo 2.50 1.33 -2.52", "Mo -1.16 -3.82 -2.48"]}, "run_times": ["the ground state of a slab in VASP, in PBEsol and then RPBE and then r²SCAN (66 atoms): 1,976 s on 16 vCPUs (AMD EPYC).", "a core hole of a slab in VASP, in PBEsol and then RPBE and then r²SCAN, 2 runs (66 atoms): 1,758 to 2,121 s each on 16 vCPUs (AMD EPYC, Intel Xeon)."]}